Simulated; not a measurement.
{"formula": "Ba2Sr3CaMg2Si4O16", "space_group": "P3m1", "property": "electric field gradients and quadrupole couplings", "method": {"name": "r²SCAN", "program": "dft", "known_error": "In our tests on 74 crystals, 83 quadrupole couplings of various elements lay typically 10% from the measured ones, and within 25% four times in five, though small ones can be far off."}, "notes": ["The gradients are for atoms at rest. Vzz is the tensor's principal value of largest size. A coupling is the size of eQVzz/h, for the isotope's tabulated quadrupole moment Q (Stone, IAEA, INDC(NDS)-0833, 2021). A site's number counts its element's sites in the structure's order.", "The remaining notes are on the crystal's structure and ground state.", "The gap in r²SCAN is typically 20 to 30% too narrow, by our tests."], "values": {"sites": {"Ba1": {"Vzz_1e21_V_per_m2": -13.0, "asymmetry": 0.0, "isotope": "137Ba", "quadrupole_coupling_size_MHz": 74.3, "highest_NQR_line_MHz": 37.2}, "Ba2": {"Vzz_1e21_V_per_m2": -15.0, "asymmetry": 0.0, "isotope": "137Ba", "quadrupole_coupling_size_MHz": 85.5, "highest_NQR_line_MHz": 42.8}, "Sr1": {"Vzz_1e21_V_per_m2": -3.93, "asymmetry": 0.0, "isotope": "87Sr", "quadrupole_coupling_size_MHz": 29.0, "highest_NQR_line_MHz": 4.83}, "Sr2": {"Vzz_1e21_V_per_m2": -4.99, "asymmetry": 0.0, "isotope": "87Sr", "quadrupole_coupling_size_MHz": 36.8, "highest_NQR_line_MHz": 6.13}, "Sr3": {"Vzz_1e21_V_per_m2": -3.45, "asymmetry": 0.0, "isotope": "87Sr", "quadrupole_coupling_size_MHz": 25.4, "highest_NQR_line_MHz": 4.24}, "Ca": {"Vzz_1e21_V_per_m2": -2.83, "asymmetry": 0.0, "isotope": "43Ca", "quadrupole_coupling_size_MHz": 2.79, "highest_NQR_line_MHz": 0.597}, "Mg1": {"Vzz_1e21_V_per_m2": -0.078, "asymmetry": 0.0, "Vzz_axis": "along c", "isotope": "25Mg", "quadrupole_coupling_size_MHz": 0.373, "highest_NQR_line_MHz": 0.112}, "Mg2": {"Vzz_1e21_V_per_m2": -0.25, "asymmetry": 0.0, "Vzz_axis": "along c", "isotope": "25Mg", "quadrupole_coupling_size_MHz": 1.19, "highest_NQR_line_MHz": 0.358}, "Si1": {"Vzz_1e21_V_per_m2": -2.78, "asymmetry": 0.0}, "Si2": {"Vzz_1e21_V_per_m2": -2.81, "asymmetry": 0.0}, "Si3": {"Vzz_1e21_V_per_m2": -2.53, "asymmetry": 0.0}, "Si4": {"Vzz_1e21_V_per_m2": -2.39, "asymmetry": 0.0}, "O1": {"Vzz_1e21_V_per_m2": 3.52, "asymmetry": 0.0, "isotope": "17O", "quadrupole_coupling_size_MHz": 2.18, "highest_NQR_line_MHz": 0.654}, "O2": {"Vzz_1e21_V_per_m2": 3.72, "asymmetry": 0.0, "isotope": "17O", "quadrupole_coupling_size_MHz": 2.3, "highest_NQR_line_MHz": 0.69}, "O3": {"Vzz_1e21_V_per_m2": 3.8, "asymmetry": 0.0, "isotope": "17O", "quadrupole_coupling_size_MHz": 2.35, "highest_NQR_line_MHz": 0.706}, "O4": {"Vzz_1e21_V_per_m2": 4.57, "asymmetry": 0.0, "isotope": "17O", "quadrupole_coupling_size_MHz": 2.83, "highest_NQR_line_MHz": 0.85}, "O5": {"Vzz_1e21_V_per_m2": 3.71, "asymmetry": 0.6, "isotope": "17O", "quadrupole_coupling_size_MHz": 2.3, "highest_NQR_line_MHz": 0.65}, "O6": {"Vzz_1e21_V_per_m2": 4.19, "asymmetry": 0.19, "isotope": "17O", "quadrupole_coupling_size_MHz": 2.59, "highest_NQR_line_MHz": 0.773}, "O7": {"Vzz_1e21_V_per_m2": 3.86, "asymmetry": 0.01, "isotope": "17O", "quadrupole_coupling_size_MHz": 2.39, "highest_NQR_line_MHz": 0.717}, "O8": {"Vzz_1e21_V_per_m2": 4.43, "asymmetry": 0.18, "isotope": "17O", "quadrupole_coupling_size_MHz": 2.74, "highest_NQR_line_MHz": 0.817}}}, "structure": {"cell": {"a": 5.48, "c": 13.924}, "sites": [["Ba", "1a", 0, 0, 0], ["Ba", "1a", 0, 0, 0.4973], ["Sr", "1b", "1/3", "2/3", 0.1703], ["Sr", "1b", "1/3", "2/3", 0.6682], ["Sr", "1c", "2/3", "1/3", 0.8289], ["Ca", "1c", "2/3", "1/3", 0.3314], ["Mg", "1a", 0, 0, 0.2506], ["Mg", "1a", 0, 0, 0.7471], ["Si", "1b", "1/3", "2/3", 0.3853], ["Si", "1b", "1/3", "2/3", 0.8843], ["Si", "1c", "2/3", "1/3", 0.1157], ["Si", "1c", "2/3", "1/3", 0.6093], ["O", "1b", "1/3", "2/3", 0.5], ["O", "1b", "1/3", "2/3", 0.9991], ["O", "1c", "2/3", "1/3", 0.0006], ["O", "1c", "2/3", "1/3", 0.4935], ["O", "3d", 0.175, 0.825, 0.3382], ["O", "3d", 0.1748, 0.8252, 0.8369], ["O", "3d", 0.8248, 0.1752, 0.163], ["O", "3d", 0.8248, 0.1752, 0.6573]], "relaxed_in": "r²SCAN", "starting_structure": "a calculated one from the Materials Project"}, "ground_state": {"method": "r²SCAN", "program": "dft", "energy_above_hull_meV_per_atom": 7, "magnetic_order": "none"}, "run_times": {"this_property": ["r²SCAN single point with electric field gradients (28 atoms, 144 k-points): 14 s on 16 vCPUs (AMD EPYC)."]}}